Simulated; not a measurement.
{"formula": "KNiFe2Cl8", "space_group": "C2/m", "property": "electric field gradients and quadrupole couplings", "method": {"name": "r²SCAN+U+rVV10 (U = 2.4 eV on Ni and 2.5 eV on Fe)", "program": "our DFT code", "known_error": "In our tests on 74 crystals, none a known magnet or with a U, 83 quadrupole couplings lay typically 10% from the measured ones, but small ones can be far off, and in four salts with nearly degenerate d orbitals Fe's Mössbauer splittings were mostly 1.6 to 3 times too large."}, "notes": ["The gradients are for atoms at rest. Vzz is the tensor's principal value of largest size. A coupling is the size of eQVzz/h, for the isotope's tabulated quadrupole moment Q (Stone, IAEA, INDC(NDS)-0833, 2021). A site's number counts its element's sites in the structure's order.", "The gradient at Ni is less sure than the known error says. In our repeats of gradients over 0.3 × 10²¹ V/m² that passed our other checks, our DFT code's and VASP's sizes differed by over a quarter at 17 of 48 sites of Ni and 12 of 44 of Ir, against 4% of all others.", "The gradients are those of the magnetic state, whose order, uneven filling of the orbitals or slight distortion can give a site a gradient or an asymmetry that the structure's symmetry forbids. Where it makes a site's atoms differ, the largest is given. An NQR line leaves out the hyperfine field of that order, which would split it.", "The remaining notes are on the crystal's structure and ground state.", "r²SCAN+U+rVV10 can choose the wrong magnetic order, or give one to a crystal that really has none."], "caution": "Some of these results are doubtful; see the notes after them.", "structure": {"cell": {"a": 10.027, "b": 6.952, "c": 8.737, "beta": 98.14}, "sites": [["K", "2a", 0, 0, 0], ["Ni", "2c", 0, 0, 0.5], ["Fe", "4i", 0.3873, 0, 0.7131], ["Cl", "4i", 0.2361, 0, 0.4947], ["Cl", "4i", 0.3126, 0, 0.94], ["Cl", "8j", 0.0274, 0.2419, 0.7012]], "relaxed_in": "r²SCAN+U+rVV10 (U = 2.4 eV on Ni and 2.5 eV on Fe)", "starting_structure": "a calculated one from the Alexandria database"}, "values": {"sites": {"K": {"Vzz_1e21_V_per_m2": -1.83, "asymmetry": 0.19, "isotope": "39K", "quadrupole_coupling_size_MHz": 2.66, "highest_NQR_line_MHz": 1.34}, "Ni": {"Vzz_1e21_V_per_m2": -2.0, "asymmetry": 0.17, "isotope": "61Ni", "quadrupole_coupling_size_MHz": 7.83, "highest_NQR_line_MHz": 3.93}, "Fe": {"Vzz_1e21_V_per_m2": 11.4, "asymmetry": 0.37}, "Cl1": {"Vzz_1e21_V_per_m2": 10.5, "asymmetry": 0.72, "Vzz_axis": "at 28° to its shortest bond (to Fe)", "isotope": "35Cl", "quadrupole_coupling_size_MHz": 20.7, "highest_NQR_line_MHz": 11.2}, "Cl2": {"Vzz_1e21_V_per_m2": 8.83, "asymmetry": 0.11, "Vzz_axis": "towards a neighbouring Fe", "isotope": "35Cl", "quadrupole_coupling_size_MHz": 17.4, "highest_NQR_line_MHz": 8.74}, "Cl3": {"Vzz_1e21_V_per_m2": 11.0, "asymmetry": 0.53, "Vzz_axis": "at 28° to its shortest bond (to Fe)", "isotope": "35Cl", "quadrupole_coupling_size_MHz": 21.8, "highest_NQR_line_MHz": 11.4}}}, "ground_state": {"method": "r²SCAN+U+rVV10", "program": "our DFT code", "energy_above_hull_meV_per_atom": 95, "magnetic_order": "ferrimagnetic", "kind_of_order_is_decided_in_this_method": false}, "notes_on_the_results": {"notes": ["By Löwdin's projections, Cl1's p orbital along the axis of Vzz holds 1.76 electrons, and the two across it 1.90 each on average; Cl2's p orbital along the axis of Vzz holds 1.78 electrons, and the two across it 1.92 each on average; Cl3's p orbital along the axis of Vzz holds 1.76 electrons, and the two across it 1.92 each on average. These counts move charge from anions to cations, so they compare only between sites with like neighbours, and to about 0.03 electron. In our tests an imbalance of under 0.2 electron followed the gradient poorly.", "At K, Ni and Fe, a coarser mesh of k-points may change the gradient by up to a quarter, or by 0.04 × 10²¹ V/m² where it is small.", "The remaining notes are on the crystal's structure and ground state.", "The magnetic order is undecided, since the lowest states are too close to rank with confidence.", "The electrons with a U may settle in several states, and this is the lowest that a search found in this cell.", "The ground state's Fermi level lies about 0.2 eV above a gap of about 1.1 eV, with 1 electron between them for every 12 atoms, and about 0.2 eV below a gap of about 1.5 eV, with 1 hole between them for every 12 atoms.", "The crystal comes out as a metal with its U, which suits insulators: a U favours moments, and an order of charges or orbitals that would open a gap can be missed."]}, "run_times": {"this_property": ["Our DFT code, r²SCAN+U+rVV10 single point with electric field gradients, 2 runs (12 atoms, spin-polarised): 78 s (300 k-points) and 2.2 min (726 k-points) on 16 vCPUs (Intel Xeon).", "Our DFT code, r²SCAN+U+rVV10 single point (12 atoms, 384 k-points, spin-polarised): 1.7 min on 16 vCPUs (Intel Xeon).", "Together these used 82 vCPU-minutes."]}}